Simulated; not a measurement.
{"formula": "Sr8Y", "space_group": "I4/mmm", "property": "magnetic moments under pressure", "method": {"name": "r²SCAN, from cells of slightly less and more volume with the shape and atoms relaxed, at 0 K", "program": "dft", "known_error": "In our tests of r²SCAN on three strongly magnetic metals, the net moment's fall with pressure was within 12% of the measured one in two of them, but three times too small in YFe₂, and in 29 crystals whose d ln m/d ln V was 1 or more, another meta-GGA found no magnetic order in half, and typically differed by a factor of two in the rest."}, "notes": ["The remaining notes are on the crystal's structure and ground state.", "r²SCAN can give a metal moments that are too large, or that the real one lacks, and can choose the wrong order."], "caution": "Some of these results are doubtful; see the notes after them.", "values": {"log_moment_slope_with_log_volume": null, "hydrostatic_bulk_modulus_GPa": null}, "structure": {"cell": {"a": 12.349, "c": 6.245}, "sites": [["Sr", "8h", 0.3408, 0.3408, 0], ["Sr", "8i", 0.3242, 0, 0], ["Y", "2a", 0, 0, 0]], "relaxed_in": "r²SCAN", "starting_structure": "a guess, made by putting other elements into a known structure and scaling its cell"}, "ground_state": {"method": "r²SCAN", "program": "dft", "energy_above_hull_meV_per_atom": 87, "magnetic_order": "ferromagnetic", "kind_of_order_is_decided_in_this_method": false}, "notes_on_the_results": {"notes": ["Under pressure the cell's shape doesn't follow smoothly, so the numbers that follow may be far off, and don't count as results. With 2% less and more volume (steps of 0.02 in ln V), and the shape and atoms relaxed, in the same magnetic order, the pressure changes by +0.28 and −0.22 GPa, which is a bulk modulus of 12.5 GPa. Each 1% of volume changes a by 0.35% and c by 0.30%. The integral of the spin density's size, which is 0.53 μB per atom, changes by +0.30% when squeezed and by −4.96% when stretched. Those make no single slope, as where the spin state changes. The squeezed side alone gives a d ln m/d ln V of −0.15 and the stretched side −2.48, and neither counts as a result.", "The remaining notes are on the crystal's structure and ground state.", "The magnetic order is undecided, since the lowest states are too close to rank with confidence."]}, "run_times": {"this_property": ["r²SCAN relaxation in a fixed cell, 7 runs (9 atoms, 180 k-points, spin-polarised): from 26 s (1 step) to 71 s (3 steps) on 16 vCPUs, summing to 5.3 min."]}}